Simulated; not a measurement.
{"formula": "KCoVS3", "space_group": "P2_1/m", "property": "Bader charges", "method": {"name": "r²SCAN, with Bader's analysis of the density", "program": "our DFT code", "known_error": "In our tests on over 100 crystals, our DFT code's and VASP's mean charges of an element differed by 0.01 e in the median, and by about 0.3 e at most, in perchlorates, where our DFT code's match a calculation with all the electrons."}, "notes": ["Sites are numbered by element in the order of the structure's list, and are given only where an element's atoms differ by 0.05 e or more.", "A Bader charge is not an oxidation state: in a salt it's usually smaller, and in an alloy it also counts how the atoms share the space.", "Our own script averages the atoms' charges, and gives any maximum of the density on a bond between two like atoms of a non-metal or metalloid to those atoms.", "Electrons between the atoms, as in an electride, count as an atom's unless the density has a maximum there.", "The remaining notes are on the crystal's structure and ground state.", "r²SCAN can give a metal moments that are too large, or that the real one lacks, and can choose the wrong order.", "r²SCAN puts the magnetic metals Cr, Fe and Co too low in energy beside many of their compounds, so this crystal's energy above the hull may be too high."], "caution": "The crystal's structure or ground state is in some doubt; see the notes after the results.", "values": {"mean_charges_e": {"K": 0.83, "Co": 0.64, "V": 1.56, "S": -1.01}, "charges_of_unlike_sites_e": {"S1": -1.03, "S2": -1.02, "S3": -0.98}, "mean_basin_volumes_Å3": {"K": 20.5, "Co": 11.2, "V": 9.3, "S": 26.0}}, "structure": {"cell": {"a": 8.215, "b": 3.512, "c": 9.103, "beta": 114.49}, "sites": [["K", "2e", 0.2383, 0.25, 0.2557], ["Co", "2e", 0.0833, 0.25, 0.6073], ["V", "2e", 0.6891, 0.25, 0.1613], ["S", "2e", 0.1205, 0.25, 0.862], ["S", "2e", 0.5291, 0.25, 0.866], ["S", "2e", 0.7758, 0.25, 0.449]], "relaxed_in": "r²SCAN", "starting_structure": "a calculated one from the Alexandria database"}, "ground_state": {"method": "r²SCAN", "program": "our DFT code", "energy_above_hull_meV_per_atom": 43, "magnetic_order": "ferrimagnetic", "kind_of_order_is_decided_in_this_method": false}, "notes_on_the_results": {"notes": ["The remaining notes are on the crystal's structure and ground state.", "The magnetic order is undecided, since the lowest states are too close to rank with confidence.", "The ground state's bands, in r²SCAN, touch or overlap only slightly, and that functional can close a real gap."]}, "run_times": {"this_property": ["Our DFT code, r²SCAN single point with Bader charges (12 atoms, 420 k-points, spin-polarised): 2.2 min on 16 vCPUs (Intel Xeon)."]}}